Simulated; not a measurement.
{"formula": "Ca7H12Cl2", "space_group": "P-6", "property": "Pockels effect", "method": {"name": "r²SCAN perturbation theory for χ⁽²⁾, the Raman tensors, the Born charges and the vibrations at Γ, in a clamped cell at 0 K and at low optical frequency", "program": "The DFT code, with our own scripts for combining those by Veithen, Gonze and Ghosez's formula", "known_error": "In our tests on ten bulk crystals with gaps over 1.5 eV in r²SCAN, a main entry was typically 16% from the measured one and 0.6 to 1.3 times it, but three or four times off against films of AlN and GaN, and other entries were rougher."}, "notes": ["r is in Voigt's notation, with x along a and z along c. Symmetry gives the entries that aren't listed, and all change sign in the inverted crystal.", "Each largest value is over all polarisations of the light and directions of the field. The field's sense, which isn't given, is the one that makes r positive, and its parts' signs follow that.", "A field E changes the refractive index n by −n³rE/2.", "The remaining notes are on the crystal's structure and ground state.", "The gap in r²SCAN is typically 20 to 30% too narrow, by our tests."], "values": {"largest_r_pm_per_V": 0.12, "largest_n3r_pm_per_V": 0.94, "largest_n3r_over_the_permittivity_along_the_field_pm_per_V": 0.09, "of_the_largest_r": {"light_polarised": "along a", "field": "at θ = 90° from z and φ = 58° from x", "electrons_part_pm_per_V": 0.01, "ions_part_pm_per_V": 0.11, "clamped_permittivity_along_the_field": 10.3, "vibrations_that_give_most": [{"frequency_cm-1": 591, "part_pm_per_V": 0.15, "kinetic_energy": "98% on H"}, {"frequency_cm-1": 173, "part_pm_per_V": -0.12, "kinetic_energy": "67% on Cl and 33% on Ca"}, {"frequency_cm-1": 779, "part_pm_per_V": 0.09, "kinetic_energy": "98% on H"}]}, "r_pm_per_V": {"r22": 0.1, "r11": -0.06}, "electrons_parts_pm_per_V": {"r22": -0.03, "r11": -0.05}, "ions_parts_pm_per_V": {"r22": 0.13, "r11": -0.01}, "refractive_indices_for_light_polarised": {"across c": 1.99, "along c": 1.965}}, "structure": {"cell": {"a": 9.296, "c": 3.664}, "sites": [["Ca", "1a", 0, 0, 0], ["Ca", "3j", 0.4112, 0.1054, 0], ["Ca", "3k", 0.1149, 0.7181, 0.5], ["H", "3j", 0.1174, 0.2752, 0], ["H", "3j", 0.4232, 0.3647, 0], ["H", "3k", 0.0476, 0.4386, 0.5], ["H", "3k", 0.2152, 0.1144, 0.5], ["Cl", "1c", "1/3", "2/3", 0], ["Cl", "1f", "2/3", "1/3", 0.5]], "relaxed_in": "r²SCAN", "starting_structure": "a calculated one from the Materials Project"}, "ground_state": {"method": "r²SCAN", "program": "dft", "energy_above_hull_meV_per_atom": 0, "magnetic_order": "none"}, "notes_on_the_results": {"notes": ["The electrons' response keeps r²SCAN's own gap, which is about 4.3 eV on its k-mesh, though a mesh can miss the band edges. The cell is clamped, as above its acoustic resonances, so the part that a piezoelectric strain adds is left out.", "The product n³r is largest for about the same light and field as r.", "The ratio of n³r to the clamped permittivity along the field is largest for about the same light and field as r."]}, "run_times": {"this_property": ["r²SCAN DFPT Raman tensors and χ⁽²⁾ with their ground state (21 atoms, 20 k-points, further k-points of its own for the field's response): 29 s on 16 vCPUs (AMD EPYC).", "r²SCAN DFPT Γ-point phonons, permittivity and Born charges with their ground state (21 atoms, 63 k-points, further k-points of its own for the field's response): 29 s on 16 vCPUs (AMD EPYC).", "Together these used 15 vCPU-minutes."]}}